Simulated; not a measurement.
{"formula": "Mn24Ru5", "space_group": "C2", "property": "altermagnetism and spin splitting", "method": {"name": "r²SCAN", "program": "The DFT code and BoltzTraP2 26.3.1", "known_error": "Its classing of a given order agreed with a second analysis for all 137 antiferromagnets in our tests, and r²SCAN overstated the largest splitting by 40% in the one metal that we set against photoemission (Yang et al., arXiv:2405.12575)."}, "notes": ["The remaining notes are on the crystal's structure and ground state.", "r²SCAN can give a metal moments that are too large, or that the real one lacks, and can choose the wrong order.", "r²SCAN's large moments on Mn made several metals' volumes over 5% too large in our tests."], "caution": "The crystal's structure or ground state is in some doubt; see the notes after the results.", "values": {"is_altermagnet": true, "largest_spin_moment_within_a_sphere_μB": 3.59, "wave_type": "d", "mean_splitting_in_the_top_1_eV_of_filled_states_eV": 0.027, "mean_splitting_in_the_bottom_1_eV_of_empty_states_eV": 0.025, "largest_splitting_in_those_filled_states_eV": 0.187, "largest_spin_polarisation_of_a_current_percent": 14, "is_clearly_below_other_sorts_of_order": null, "best_other_order_less_best_altermagnet_meV_per_magnetic_atom": 6.0}, "structure": {"cell": {"a": 12.917, "b": 9.273, "c": 9.222, "beta": 134.05}, "sites": [["Mn", "4c", 0.0381, 0, 0.3931], ["Mn", "4c", 0.0396, 0.2855, 0.6811], ["Mn", "4c", 0.0819, 0.9228, 0.1728], ["Mn", "4c", 0.0899, 0.3727, 0.9949], ["Mn", "4c", 0.0898, 0.7275, 0.3753], ["Mn", "4c", 0.0915, 0.56, 0.8103], ["Mn", "4c", 0.138, 0.1816, 0.2718], ["Mn", "4c", 0.1414, 0.4994, 0.6007], ["Mn", "4c", 0.1459, 0.1033, 0.9982], ["Mn", "4c", 0.148, 0.7926, 0.6849], ["Mn", "4c", 0.2205, 0.0666, 0.802], ["Mn", "4c", 0.2248, 0.2383, 0.6219], ["Ru", "2a", 0, 0.642, 0], ["Ru", "4c", 0.179, 0.82, 0.9941], ["Ru", "4c", 0.183, 0.458, 0.3617]], "relaxed_in": "r²SCAN", "starting_structure": "a calculated one from the Alexandria database"}, "ground_state": {"method": "r²SCAN", "program": "dft", "energy_above_hull_meV_per_atom": 80, "magnetic_order": "antiferromagnetic"}, "notes_on_the_results": {"notes": ["In the calculated order, spins are opposed in all of the Mn5–Mn6 pairs at 2.29 Å and in all of the Mn3–Mn3 pairs at 2.29 Å. An element's sites are numbered as they come in the structure. The real crystal's pattern can be another.", "It is an altermagnet, of d-wave type. No translation or inversion takes one spin's atoms to the other's, but a twofold rotation does. So the two spins' bands are split, with a sign that changes across two surfaces through Γ. Of the orders that were searched, the best that isn't an altermagnet lies 6 meV per Mn higher. The two oppose about the same shares of the near pairs of spins, so a list of orders by those shares may show them as one. An order that alternates from cell to cell is no altermagnet. For each of the 5 distinct ways to double the cell, the one that is most like this order was also run, with no atom moved from this order's own relaxed structure. The lowest of those, which alternates across the (110) planes, lies 37 meV per Mn higher. The energy that is given for the best other order counts the lowest of the doubled cells too.", "The splittings leave out spin–orbit coupling, and are between each band and the same band of the other spin at its k-point. A mean splitting is over a mesh of 251 k-points that is skewed to keep off the planes where symmetry allows no splitting. The largest splitting found in the top 1 eV of the filled states is 0.19 eV, between −0.22 and −0.03 eV from the Fermi level, at the zone-boundary point k = (0.5, 0.5, −0.5). Bands are paired in order of energy, which understates a splitting where they cross. By BoltzTraP2, at 300 K and with one relaxation time for both spins, a current is polarised by up to 14%, one way roughly along [0 1 1] and the other way roughly along [0 1 −1]. Here k is in the reciprocal axes of the conventional cell.", "Its class and wave type belong to the distorted crystal, and can be others in space group I-43m, with which the relaxation began.", "The remaining notes are on the crystal's structure and ground state.", "The crystal's relaxation began in space group I-43m with 29 atoms in the primitive cell, and didn't keep that symmetry.", "A non-collinear magnetic order, of which none was calculated, is likely to be lower."]}, "run_times": {"this_property": ["r²SCAN single point with band energies (29 atoms, 6×6×6 k-mesh, bands at 125 k-points, spin-polarised): 7.4 min on 16 vCPUs (AMD EPYC).", "BoltzTraP2, band interpolation and Boltzmann transport for one spin (29 atoms, 15 bands, 251 irreducible k-points): 2 s on 16 vCPUs (AMD EPYC).", "r²SCAN single point, 6 runs (spin-polarised): from 2.8 min (29 atoms, 128 k-points) to 8.6 min (58 atoms, 64 k-points) on 16 vCPUs, summing to 27 min.", "Together these used 9.3 vCPU-hours."]}}